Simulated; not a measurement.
{"formula": "MnNbO3F", "space_group": "P2_1/m", "property": "electric field gradients and quadrupole couplings", "method": {"name": "r²SCAN+U (U = 1.7 eV on Mn)", "program": "dft", "known_error": "In our tests on 74 crystals, none a known magnet or with a U, 83 quadrupole couplings lay typically 10% from the measured ones, but small ones can be far off, and in four salts with nearly degenerate d orbitals Fe's Mössbauer splittings were mostly 1.6 to 3 times too large."}, "notes": ["The gradients are for atoms at rest. Vzz is the tensor's principal value of largest size. A coupling is the size of eQVzz/h, for the isotope's tabulated quadrupole moment Q (Stone, IAEA, INDC(NDS)-0833, 2021). A site's number counts its element's sites in the structure's order.", "The gradients are those of the magnetic state, whose order, uneven filling of the orbitals or slight distortion can give a site a gradient or an asymmetry that the structure's symmetry forbids. Where it makes a site's atoms differ, the largest is given. An NQR line leaves out the hyperfine field of that order, which would split it.", "The remaining notes are on the crystal's structure and ground state.", "In our tests on oxides of divalent Mn or Ni, the gap in r²SCAN with a U was mostly too narrow, by up to 1.8 eV.", "r²SCAN+U can choose the wrong magnetic order, or give one to a crystal that really has none."], "structure": {"cell": {"a": 6.529, "b": 3.695, "c": 6.894, "beta": 111.55}, "sites": [["Mn", "2e", 0.1476, 0.25, 0.2027], ["Nb", "2e", 0.3303, 0.25, 0.783], ["O", "2e", 0.0947, 0.25, 0.8808], ["O", "2e", 0.1954, 0.25, 0.5087], ["O", "2e", 0.5757, 0.25, 0.14], ["F", "2e", 0.6493, 0.25, 0.7556]], "relaxed_in": "r²SCAN+U (U = 1.7 eV on Mn)", "starting_structure": "a calculated one from the Open Quantum Materials Database"}, "values": {"sites": {"Mn": {"Vzz_1e21_V_per_m2": -8.11, "asymmetry": 0.68, "isotope": "55Mn", "quadrupole_coupling_size_MHz": 64.7, "highest_NQR_line_MHz": 18.1}, "Nb": {"Vzz_1e21_V_per_m2": 5.95, "asymmetry": 0.43, "Vzz_axis": "at 52° to its shortest bond (to O)", "isotope": "93Nb", "quadrupole_coupling_size_MHz": 46.0, "highest_NQR_line_MHz": 7.56}, "O1": {"Vzz_1e21_V_per_m2": 1.95, "asymmetry": 0.63, "isotope": "17O", "quadrupole_coupling_size_MHz": 1.21, "highest_NQR_line_MHz": 0.34}, "O2": {"Vzz_1e21_V_per_m2": -0.82, "asymmetry": 0.15, "isotope": "17O", "quadrupole_coupling_size_MHz": 0.509, "highest_NQR_line_MHz": 0.152}, "O3": {"Vzz_1e21_V_per_m2": 3.06, "asymmetry": 0.42, "isotope": "17O", "quadrupole_coupling_size_MHz": 1.89, "highest_NQR_line_MHz": 0.55}, "F": {"Vzz_1e21_V_per_m2": -5.4, "asymmetry": 0.54}}}, "ground_state": {"method": "r²SCAN+U", "program": "dft", "energy_above_hull_meV_per_atom": 35, "magnetic_order": "antiferromagnetic"}, "notes_on_the_results": {"notes": ["By Löwdin's projections, Nb's d orbitals hold 3.06 electrons, and dxy + dx²−y² − (dxz + dyz)/2 − dz² is +0.04, with z along the axis of Vzz. These counts move charge from anions to cations, so they compare only between sites with like neighbours, and to about 0.03 electron. A positive imbalance makes Vzz more positive, but uneven p orbitals, which aren't counted, often outweigh it.", "The remaining notes are on the crystal's structure and ground state.", "The crystal's relaxation began in space group P-1 with 12 atoms in the primitive cell, and ended within 0.03 Å of the higher symmetry of space group P2_1/m."]}, "run_times": {"this_property": ["r²SCAN+U single point with electric field gradients (24 atoms, 140 k-points, spin-polarised): 61 s on 16 vCPUs (AMD EPYC).", "r²SCAN+U single point (24 atoms, 140 k-points, spin-polarised): 77 s on 16 vCPUs (AMD EPYC).", "Together these used 37 vCPU-minutes."]}}